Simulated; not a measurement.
{"series": "Ions by the loss of OMe from MoOₙCl(OMe), in the gas", "what_changes": "the number of O ligands, n", "about": "These values are gathered from the members' own records, and the series may have further members that aren't given here. A pair of members is compared in the methods that have both. The methods disagree on it if two put it in opposite orders, each by more than any stated margin, and it's otherwise too close to tell if one is within that margin. Signs are counted likewise. A percentage is null where the mean size is within the margin. Agreement between methods doesn't show that they're right.", "quantities": [{"quantity": "the threshold at 0 K of dissociative attachment, with the electron on what is lost, in eV", "methods_and_checks": ["A threshold is the least energy that an electron has to bring for the parts at rest, with no barrier or resonance calculated, and a negative one means that the step gives out energy. Single points in PySCF, in a triple-zeta basis with diffuse functions (quadruple zeta for CCSD(T)), on ωB97X-D3(BJ) structures, with a shared spin–orbit shift and, unless the value is vertical, zero-point energy. A member may never have been made. Each ion has the lowest form that any start reached. Other isomers weren't searched for, and may lie lower. Thresholds of attachment aren't checked against measurements."], "members": [{"member": "e⁻ + MoCl(OMe) → MoCl + OCH3⁻", "ωB97M-V": 2.04, "PBE0-D3(BJ)": 2.03, "r²SCAN-D4": 2.07, "B2GP-PLYP-D3(BJ)": 2.17, "CCSD(T)": 2.12}, {"member": "e⁻ + MoOCl(OMe) → MoOCl + OCH3⁻", "ωB97M-V": 2.6, "PBE0-D3(BJ)": 2.58, "r²SCAN-D4": 2.61, "B2GP-PLYP-D3(BJ)": 2.71, "CCSD(T)": 2.6}, {"member": "e⁻ + MoO2Cl(OMe) → MoO2Cl + OCH3⁻", "ωB97M-V": 2.58, "PBE0-D3(BJ)": 2.68, "r²SCAN-D4": 2.79, "B2GP-PLYP-D3(BJ)": 2.85, "CCSD(T)": 2.7}], "agreement": {"margin": 0.05, "all methods": {"on_each_member's_sign": {"agree": 3, "disagree": 0}, "on_each_pair's_order": {"agree": 2, "disagree": 0, "too_close_to_tell": 1}}, "PBE0-D3(BJ) against ωB97M-V": {"on_each_member's_sign": {"agree": 3, "disagree": 0}, "on_each_pair's_order": {"agree": 2, "disagree": 0, "too_close_to_tell": 1}, "mean_difference": 0.0233, "mean_absolute_difference_as_percent_of_the_mean_size": 1.8, "mean_absolute_difference_in_changes_between_members_as_percent_of_their_mean_size": 21.4}, "r²SCAN-D4 against ωB97M-V": {"on_each_member's_sign": {"agree": 3, "disagree": 0}, "on_each_pair's_order": {"agree": 2, "disagree": 0, "too_close_to_tell": 1}, "mean_difference": 0.0833, "mean_absolute_difference_as_percent_of_the_mean_size": 3.5, "mean_absolute_difference_in_changes_between_members_as_percent_of_their_mean_size": 35.7}, "B2GP-PLYP-D3(BJ) against ωB97M-V": {"on_each_member's_sign": {"agree": 3, "disagree": 0}, "on_each_pair's_order": {"agree": 2, "disagree": 0, "too_close_to_tell": 1}, "mean_difference": 0.17, "mean_absolute_difference_as_percent_of_the_mean_size": 7.1, "mean_absolute_difference_in_changes_between_members_as_percent_of_their_mean_size": 28.6}, "CCSD(T) against ωB97M-V": {"on_each_member's_sign": {"agree": 3, "disagree": 0}, "on_each_pair's_order": {"agree": 2, "disagree": 0, "too_close_to_tell": 1}, "mean_difference": 0.0667, "mean_absolute_difference_as_percent_of_the_mean_size": 2.8, "mean_absolute_difference_in_changes_between_members_as_percent_of_their_mean_size": 21.4}}}, {"quantity": "the threshold at 0 K of dissociative ionisation, in eV", "methods_and_checks": ["A threshold is the least energy that an electron has to bring for the parts at rest, with no barrier or resonance calculated, and a negative one means that the step gives out energy. Single points in PySCF, in a triple-zeta basis with diffuse functions (quadruple zeta for CCSD(T)), on ωB97X-D3(BJ) structures, with a shared spin–orbit shift and, unless the value is vertical, zero-point energy. A member may never have been made. Each ion has the lowest form that any start reached. Other isomers weren't searched for, and may lie lower. The check that follows covers only the members that are marked as within it. On 16 measured thresholds of dissociative ionisation (of halomethanes, three hydrides and three carbonyls), ωB97M-V is off by a mean of 0.25 eV (2.1%), which passes the limit of 3% that was set beforehand, as do its trends."], "members": [{"member": "e⁻ + MoCl(OMe) → MoCl⁺ + OCH3 + 2 e⁻", "ωB97M-V": 11.5, "PBE0-D3(BJ)": 11.54, "r²SCAN-D4": 11.77, "B2GP-PLYP-D3(BJ)": 11.7, "CCSD(T)": 11.81}, {"member": "e⁻ + MoOCl(OMe) → MoOCl⁺ + OCH3 + 2 e⁻", "ωB97M-V": 12.32, "PBE0-D3(BJ)": 12.28, "r²SCAN-D4": 12.36, "B2GP-PLYP-D3(BJ)": 12.42, "CCSD(T)": 12.48}, {"member": "e⁻ + MoO2Cl(OMe) → MoO2Cl⁺ + OCH3 + 2 e⁻", "ωB97M-V": 13.48, "PBE0-D3(BJ)": 13.4, "r²SCAN-D4": 13.4, "B2GP-PLYP-D3(BJ)": 13.42, "CCSD(T)": 13.53}], "agreement": {"margin": 0.05, "all methods": {"on_each_member's_sign": {"agree": 3, "disagree": 0}, "on_each_pair's_order": {"agree": 3, "disagree": 0}}, "PBE0-D3(BJ) against ωB97M-V": {"on_each_member's_sign": {"agree": 3, "disagree": 0}, "on_each_pair's_order": {"agree": 3, "disagree": 0}, "mean_difference": -0.0267, "mean_absolute_difference_as_percent_of_the_mean_size": 0.4, "mean_absolute_difference_in_changes_between_members_as_percent_of_their_mean_size": 6.1}, "r²SCAN-D4 against ωB97M-V": {"on_each_member's_sign": {"agree": 3, "disagree": 0}, "on_each_pair's_order": {"agree": 3, "disagree": 0}, "mean_difference": 0.0767, "mean_absolute_difference_as_percent_of_the_mean_size": 1.0, "mean_absolute_difference_in_changes_between_members_as_percent_of_their_mean_size": 17.7}, "B2GP-PLYP-D3(BJ) against ωB97M-V": {"on_each_member's_sign": {"agree": 3, "disagree": 0}, "on_each_pair's_order": {"agree": 3, "disagree": 0}, "mean_difference": 0.08, "mean_absolute_difference_as_percent_of_the_mean_size": 1.0, "mean_absolute_difference_in_changes_between_members_as_percent_of_their_mean_size": 13.1}, "CCSD(T) against ωB97M-V": {"on_each_member's_sign": {"agree": 3, "disagree": 0}, "on_each_pair's_order": {"agree": 3, "disagree": 0}, "mean_difference": 0.173, "mean_absolute_difference_as_percent_of_the_mean_size": 1.4, "mean_absolute_difference_in_changes_between_members_as_percent_of_their_mean_size": 13.1}}}, {"quantity": "the threshold at 0 K of dissociative attachment, with the electron on what remains, in eV", "methods_and_checks": ["A threshold is the least energy that an electron has to bring for the parts at rest, with no barrier or resonance calculated, and a negative one means that the step gives out energy. Single points in PySCF, in a triple-zeta basis with diffuse functions (quadruple zeta for CCSD(T)), on ωB97X-D3(BJ) structures, with a shared spin–orbit shift and, unless the value is vertical, zero-point energy. A member may never have been made. Each ion has the lowest form that any start reached. Other isomers weren't searched for, and may lie lower. Thresholds of attachment aren't checked against measurements."], "members": [{"member": "e⁻ + MoCl(OMe) → MoCl⁻ + OCH3", "note": "The quintet of MoCl⁻ lies too close to its septet to be sure of its spin.", "ωB97M-V": 2.38, "PBE0-D3(BJ)": 2.27, "r²SCAN-D4": 2.28, "B2GP-PLYP-D3(BJ)": 2.59, "CCSD(T)": 2.44}, {"member": "e⁻ + MoOCl(OMe) → MoOCl⁻ + OCH3", "note": "The methods disagree on the spin of MoOCl⁻: the quintet is lower in PBE0-D3(BJ) and r²SCAN-D4, by up to 0.12 eV. The relaxed MoOCl⁻ is taken as the triplet in every method.", "ωB97M-V": 2.53, "PBE0-D3(BJ)": 2.66, "r²SCAN-D4": 2.73, "B2GP-PLYP-D3(BJ)": 2.76, "CCSD(T)": 2.63}, {"member": "e⁻ + MoO2Cl(OMe) → MoO2Cl⁻ + OCH3", "note": "ωB97M-V is 0.37 eV from CCSD(T) for this value, so the main value is unsure. The singlet of MoO2Cl⁻ lies too close to its triplet to be sure of its spin.", "ωB97M-V": 1.48, "PBE0-D3(BJ)": 1.58, "r²SCAN-D4": 1.85, "B2GP-PLYP-D3(BJ)": 2.07, "CCSD(T)": 1.84}], "agreement": {"margin": 0.05, "all methods": {"on_each_member's_sign": {"agree": 3, "disagree": 0}, "on_each_pair's_order": {"agree": 3, "disagree": 0}}, "PBE0-D3(BJ) against ωB97M-V": {"on_each_member's_sign": {"agree": 3, "disagree": 0}, "on_each_pair's_order": {"agree": 3, "disagree": 0}, "mean_difference": 0.04, "mean_absolute_difference_as_percent_of_the_mean_size": 5.3, "mean_absolute_difference_in_changes_between_members_as_percent_of_their_mean_size": 22.9}, "r²SCAN-D4 against ωB97M-V": {"on_each_member's_sign": {"agree": 3, "disagree": 0}, "on_each_pair's_order": {"agree": 3, "disagree": 0}, "mean_difference": 0.157, "mean_absolute_difference_as_percent_of_the_mean_size": 10.5, "mean_absolute_difference_in_changes_between_members_as_percent_of_their_mean_size": 44.8}, "B2GP-PLYP-D3(BJ) against ωB97M-V": {"on_each_member's_sign": {"agree": 3, "disagree": 0}, "on_each_pair's_order": {"agree": 3, "disagree": 0}, "mean_difference": 0.343, "mean_absolute_difference_as_percent_of_the_mean_size": 16.1, "mean_absolute_difference_in_changes_between_members_as_percent_of_their_mean_size": 36.2}, "CCSD(T) against ωB97M-V": {"on_each_member's_sign": {"agree": 3, "disagree": 0}, "on_each_pair's_order": {"agree": 3, "disagree": 0}, "mean_difference": 0.173, "mean_absolute_difference_as_percent_of_the_mean_size": 8.1, "mean_absolute_difference_in_changes_between_members_as_percent_of_their_mean_size": 28.6}}}]}